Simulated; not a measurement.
{"formula": "C18H4CuF10N2O4", "space_group": "P-1", "property": "electric field gradients and quadrupole couplings", "method": {"name": "r²SCAN+rVV10", "program": "dft", "known_error": "In our tests on 74 crystals, none a known magnet or with a U, 83 quadrupole couplings lay typically 10% from the measured ones, but small ones can be far off, and in four salts with nearly degenerate d orbitals Fe's Mössbauer splittings were mostly 1.6 to 3 times too large."}, "notes": ["The gradients are for atoms at rest. Vzz is the tensor's principal value of largest size. A coupling is the size of eQVzz/h, for the isotope's tabulated quadrupole moment Q (Stone, IAEA, INDC(NDS)-0833, 2021). A site's number counts its element's sites in the structure's order.", "The gradients are those of the magnetic state, whose order, uneven filling of the orbitals or slight distortion can give a site a gradient or an asymmetry that the structure's symmetry forbids. Where it makes a site's atoms differ, the largest is given. An NQR line leaves out the hyperfine field of that order, which would split it.", "Our tests had no ²H, and no ¹⁴N in a molecule. Where water or a CH₃, NH₃ or NH₄ group turns, a measured coupling is an average, and can be far smaller.", "The remaining notes are on the crystal's structure and ground state.", "Without a U, the gap in r²SCAN+rVV10 of a compound with moments on an open d shell can be several times too narrow.", "r²SCAN+rVV10 can choose the wrong magnetic order, or give one to a crystal that really has none."], "caution": "Some of these results are doubtful; see the notes after them.", "structure": {"cell": {"a": 4.65, "b": 12.646, "c": 14.962, "alpha": 91.53, "beta": 93.1, "gamma": 89.68}, "sites": [["Cu", "2i", 0.2388, 0.2509, 0.019], ["C", "2i", 0.1086, 0.5798, 0.0515], ["C", "2i", 0.2046, 0.4772, 0.0634], ["C", "2i", 0.2009, 0.7509, 0.8548], ["C", "2i", 0.2346, 0.2406, 0.8329], ["C", "2i", 0.2191, 0.8699, 0.7205], ["C", "2i", 0.2937, 0.0223, 0.0567], ["C", "2i", 0.3063, 0.7783, 0.7651], ["C", "2i", 0.3324, 0.3681, 0.7114], ["C", "2i", 0.3308, 0.7799, 0.3739], ["C", "2i", 0.3702, 0.2574, 0.355], ["C", "2i", 0.3333, 0.8985, 0.6408], ["C", "2i", 0.3609, 0.2676, 0.7457], ["C", "2i", 0.3632, 0.6787, 0.4072], ["C", "2i", 0.4018, 0.9206, 0.0468], ["C", "2i", 0.456, 0.1645, 0.3959], ["C", "2i", 0.4651, 0.3958, 0.6347], ["C", "2i", 0.4732, 0.8062, 0.2987], ["C", "2i", 0.488, 0.2848, 0.2759], ["O", "2i", 0.0186, 0.1856, 0.8344], ["O", "2i", 0.0502, 0.2155, 0.1283], ["O", "2i", 0.3613, 0.6996, 0.9071], ["O", "2i", 0.3802, 0.28, 0.9009], ["N", "2i", 0.0937, 0.3982, 0.0119], ["N", "2i", 0.3907, 0.1015, 0.0095], ["H", "2i", 0.1302, 0.0403, 0.1036], ["H", "2i", 0.2003, 0.6447, 0.0918], ["H", "2i", 0.3171, 0.8572, 0.0844], ["H", "2i", 0.3715, 0.4575, 0.1133], ["F", "2i", 0.0275, 0.9366, 0.7543], ["F", "2i", 0.172, 0.4409, 0.753], ["F", "2i", 0.1651, 0.85, 0.4148], ["F", "2i", 0.1746, 0.3193, 0.392], ["F", "2i", 0.2311, 0.6536, 0.4803], ["F", "2i", 0.2456, 0.9859, 0.6005], ["F", "2i", 0.3352, 0.1363, 0.4698], ["F", "2i", 0.4297, 0.4915, 0.6011], ["F", "2i", 0.397, 0.3757, 0.2411], ["F", "2i", 0.4429, 0.9035, 0.2672]], "relaxed_in": "r²SCAN+rVV10", "starting_structure": "a measured one from the Crystallography Open Database"}, "values": {"sites": {"Cu": {"Vzz_1e21_V_per_m2": -11.0, "asymmetry": 0.2, "Vzz_axis": "at 86° to its shortest bond (to O)", "isotope": "63Cu", "quadrupole_coupling_size_MHz": 58.6, "highest_NQR_line_MHz": 29.5}, "C1": {"Vzz_1e21_V_per_m2": 3.25, "asymmetry": 0.94}, "C2": {"Vzz_1e21_V_per_m2": 3.04, "asymmetry": 0.97}, "C3": {"Vzz_1e21_V_per_m2": 3.15, "asymmetry": 0.21}, "C4": {"Vzz_1e21_V_per_m2": 3.19, "asymmetry": 0.36}, "C5": {"Vzz_1e21_V_per_m2": 3.84, "asymmetry": 0.74}, "C6": {"Vzz_1e21_V_per_m2": 3.29, "asymmetry": 0.91}, "C7": {"Vzz_1e21_V_per_m2": 0.62, "asymmetry": 0.21}, "C8": {"Vzz_1e21_V_per_m2": 4.16, "asymmetry": 0.55}, "C9": {"Vzz_1e21_V_per_m2": 4.09, "asymmetry": 0.43}, "C10": {"Vzz_1e21_V_per_m2": 4.14, "asymmetry": 0.42}, "C11": {"Vzz_1e21_V_per_m2": 3.98, "asymmetry": 0.44}, "C12": {"Vzz_1e21_V_per_m2": 0.95, "asymmetry": 0.24}, "C13": {"Vzz_1e21_V_per_m2": 4.05, "asymmetry": 0.52}, "C14": {"Vzz_1e21_V_per_m2": 3.53, "asymmetry": 0.98}, "C15": {"Vzz_1e21_V_per_m2": 3.85, "asymmetry": 0.71}, "C16": {"Vzz_1e21_V_per_m2": 4.07, "asymmetry": 0.41}, "C17": {"Vzz_1e21_V_per_m2": 3.88, "asymmetry": 0.65}, "C18": {"Vzz_1e21_V_per_m2": 3.88, "asymmetry": 0.75}, "O1": {"Vzz_1e21_V_per_m2": -14.0, "asymmetry": 0.14, "isotope": "17O", "quadrupole_coupling_size_MHz": 8.68, "highest_NQR_line_MHz": 2.59}, "O2": {"Vzz_1e21_V_per_m2": 10.6, "asymmetry": 0.86, "isotope": "17O", "quadrupole_coupling_size_MHz": 6.58, "highest_NQR_line_MHz": 1.78}, "O3": {"Vzz_1e21_V_per_m2": -14.6, "asymmetry": 0.41, "isotope": "17O", "quadrupole_coupling_size_MHz": 9.03, "highest_NQR_line_MHz": 2.63}, "O4": {"Vzz_1e21_V_per_m2": 10.1, "asymmetry": 0.55, "isotope": "17O", "quadrupole_coupling_size_MHz": 6.27, "highest_NQR_line_MHz": 1.78}, "N1": {"Vzz_1e21_V_per_m2": -6.67, "asymmetry": 0.45, "isotope": "14N", "quadrupole_coupling_size_MHz": 3.3, "highest_NQR_line_MHz": 2.85}, "N2": {"Vzz_1e21_V_per_m2": -6.91, "asymmetry": 0.5, "isotope": "14N", "quadrupole_coupling_size_MHz": 3.41, "highest_NQR_line_MHz": 2.99}, "H1": {"Vzz_1e21_V_per_m2": 2.75, "asymmetry": 0.05, "isotope": "2H", "quadrupole_coupling_size_MHz": 0.19, "highest_NQR_line_MHz": 0.145}, "H2": {"Vzz_1e21_V_per_m2": 2.68, "asymmetry": 0.09, "isotope": "2H", "quadrupole_coupling_size_MHz": 0.186, "highest_NQR_line_MHz": 0.144}, "H3": {"Vzz_1e21_V_per_m2": 2.64, "asymmetry": 0.04, "isotope": "2H", "quadrupole_coupling_size_MHz": 0.182, "highest_NQR_line_MHz": 0.139}, "H4": {"Vzz_1e21_V_per_m2": 2.76, "asymmetry": 0.06, "isotope": "2H", "quadrupole_coupling_size_MHz": 0.191, "highest_NQR_line_MHz": 0.146}, "F1": {"Vzz_1e21_V_per_m2": 28.7, "asymmetry": 0.2}, "F2": {"Vzz_1e21_V_per_m2": 28.6, "asymmetry": 0.13}, "F3": {"Vzz_1e21_V_per_m2": 29.1, "asymmetry": 0.13}, "F4": {"Vzz_1e21_V_per_m2": 29.2, "asymmetry": 0.13}, "F5": {"Vzz_1e21_V_per_m2": 29.0, "asymmetry": 0.16}, "F6": {"Vzz_1e21_V_per_m2": 29.4, "asymmetry": 0.13}, "F7": {"Vzz_1e21_V_per_m2": 28.9, "asymmetry": 0.18}, "F8": {"Vzz_1e21_V_per_m2": 29.3, "asymmetry": 0.12}, "F9": {"Vzz_1e21_V_per_m2": 28.7, "asymmetry": 0.18}, "F10": {"Vzz_1e21_V_per_m2": 28.9, "asymmetry": 0.11}}}, "ground_state": {"method": "r²SCAN+rVV10", "program": "dft", "energy_above_hull_meV_per_atom": 325, "magnetic_order": "antiferromagnetic"}, "notes_on_the_results": {"notes": ["By Löwdin's projections, Cu's d orbitals hold 9.30 electrons, and dxy + dx²−y² − (dxz + dyz)/2 − dz² is −0.57, with z along the axis of Vzz. These counts move charge from anions to cations, so they compare only between sites with like neighbours, and to about 0.03 electron. A positive imbalance makes Vzz more positive, but uneven p orbitals, which aren't counted, often outweigh it.", "Where the asymmetry is near 1, Vzz's sign and axis say little.", "The remaining notes are on the crystal's structure and ground state.", "Its volume ends 9% smaller than in the measured structure from which it began. The calculation leaves out thermal and zero-point expansion."]}, "run_times": {"this_property": ["r²SCAN+rVV10 single point with electric field gradients (78 atoms, 48 k-points, spin-polarised): 8.8 min on 16 vCPUs (AMD EPYC).", "r²SCAN+rVV10 single point (78 atoms, 48 k-points, spin-polarised): 7.7 min on 16 vCPUs (AMD EPYC).", "Together these used 4.4 vCPU-hours."]}}